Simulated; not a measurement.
{"material": "amorphous SiO₂/largely crystalline HfO₂ with an oxide layer of 50% P and 50% Yb, at 3.6×10¹⁴ cations/cm²", "family": "thinner and thicker dipole layers between amorphous silica and largely crystalline hafnia", "design": {"dopant": "P", "codopant": "Yb", "share": 50, "cations": 4}, "added_cations_1e14_per_cm2": {"P": 1.81, "Yb": 1.81}, "method": "Learned potentials made this structure. NEP89 quenched the two films, and PET-MAD relaxed them, and then, with every mass set to 25 u, melted the middle of the stack at 5000 K, held it at 3200 K for 4.5 ps, cooled it to 1400 K in 9 ps and then to 100 K, and relaxed it. r²SCAN in VASP at 420 eV (PAW, Γ point, dipole correction) then relaxed it for up to 12 steps, towards 0.12 eV/Å. Atoms tagged 0 stayed where the potentials put them, and those tagged 2 moved as one body. A threshold shift is the vacuum step of a blank, which is the same stack with a layer of HfO₂, less this stack's. The learned potential is poor for open 4f shells, so it melted Lu in place of Yb, and only the DFT relaxation tells the two apart. There Yb is trivalent, with its 4f electrons held in the core, so their levels are left out of the gap. In trials with P alone, at eight cations a cell, no chain of bonds joined the silica to the hafnia in 3 of 16 cells. The shift of such a cell is that of two separate faces with the oxide between them, and not of a bonded gate stack. Our DFT code has no PAW file of Eu, Gd or Yb with 4f in the core, so VASP calculated these cells. The undoped ones are our DFT code's. The blank's layer has as many cations as this one. What HSE06 adds to the blank is taken from a blank with eight. No cell was tested for whether bonds still join the silica to the hafnia.", "check_against_measurements": "At this dose the method failed its check. With La, Al and Y, mean shifts from the blank were 0.165 V off, where predicting no shift gives 0.166, though the three came out in the measured order. From the stack with no layer, which wasn't the check's zero, they were 0.05 V off. The measured values were interpolated or scaled from other doses, and the other elements and quantities are unchecked at this one. No measured shift was compared for P. No measured shift was compared for Yb.", "limits": "There is no silicon channel, gate metal or fixed charge, and the layer was put at the interface by hand. The potentials have no explicit long-range electrostatics. PET-MAD's energies favour large dipoles more than r²SCAN's do, so it probably exaggerates differences between layers. The slab's free faces can set its gap. The melt's height is fixed by an assumed volume for each oxide, which the added thickness mostly repeats.", "note": "This is one small glass. Its step scatters from glass to glass by 0.6 to 1.2 V, depending on the layer, so only the mean of many is a prediction. A state's shares are of its weight inside VASP's PAW spheres, and another division would give other shares.", "zero_of_the_shifts": "The blank only adds HfO₂ to HfO₂, which should shift nothing, yet its vacuum step lies 0.21 ± 0.05 V from that of the stack with no layer, for an unknown cause. So the zero of these shifts is unsure by about that much, and those from the blank were mostly more negative than the measured ones. This layer's mean shift is negative from the blank and positive from the stack with no layer, so the calculation doesn't show which way it moves a threshold.", "threshold_shift_of_all_cells_V": {"mean": -0.205, "standard_error": 0.078, "cells": 126, "mean_from_the_stack_with_no_layer": 0.014}, "r2SCAN": {"vacuum_step_hafnia_less_silica_eV": -1.861, "slab_gap_eV": 4.005, "highest_filled_state_shares": {"Si": 0.0, "O": 0.93, "Hf": 0.06, "Yb": 0.01, "P": 0.0}, "lowest_empty_state_shares": {"Si": 0.0, "O": 0.13, "Hf": 0.86, "Yb": 0.01, "P": 0.0}, "threshold_shift_V": 0.117, "largest_force_left_eV_per_angstrom": 0.118, "dopants": {"P": {"effective_coordination_number": 3.92, "oxygen_bond_angstrom": 1.524, "share_of_its_oxygens_on_Si": 0.12, "share_of_its_oxygens_on_Hf": 0.88}, "Yb": {"effective_coordination_number": 5.11, "oxygen_bond_angstrom": 2.216, "share_of_its_oxygens_on_Si": 0.55, "share_of_its_oxygens_on_Hf": 0.55}}, "Si_O_Si_bridges": 43, "oxygens_on_one_Si": 10, "O_O_bonds": 0}, "structure_from_the_learned_potentials": {"cell_angstrom": [10.5, 10.5, 28.0], "elements": "Si O O O O O O Si O Si O O Si O Si Si O O O O O O O Si O Si Si Si O Si O O Si O Si O O O Si Si O O O O O O Si Si O O O O O O Si Si O O O O O Si Si O O O O Si O Si O Si O Hf Hf O Hf Hf Hf O O Hf Hf O O Hf Hf O Hf O O O O O O O Hf O Hf Hf O O O Hf O O O O O O Hf O O Hf O O O Hf O O O Hf O O O Hf O Hf O O O O O O O Hf Hf O Hf Hf O O O O O O O Yb O O Yb P O O P O", "tags": "000101010101000101100110101010011100000101101001111000110010110010111110122221212221221211212122211112212211221111111222222112211121212112212111111111111111", "positions_angstrom": [[4.192, 7.309, 6.224], [10.113, 2.678, 6.9], [5.676, 0.878, 5.102], [4.984, 7.731, 15.273], [7.445, 2.252, 6.608], [4.551, 0.271, 11.784], [2.158, 2.069, 6.379], [5.686, 9.828, 11.054], [2.629, 6.923, 5.997], [1.256, 3.056, 12.291], [1.363, 6.406, 8.325], [1.537, 6.497, 11.089], [7.486, 5.762, 8.559], [6.693, 7.176, 8.446], [5.198, 10.013, 5.922], [8.175, 0.319, 9.715], [8.448, 8.192, 6.358], [7.383, 5.123, 10.057], [5.311, 4.123, 11.804], [10.499, 6.681, 5.957], [5.989, 3.708, 5.235], [2.26, 2.511, 11.074], [0.579, 8.668, 9.626], [3.377, 1.341, 7.175], [7.732, 10.257, 14.706], [1.363, 6.176, 6.697], [1.022, 0.322, 13.184], [5.959, 2.256, 5.985], [4.464, 2.083, 14.08], [1.162, 3.162, 7.061], [6.44, 9.789, 6.943], [10.076, 6.015, 13.135], [0.742, 7.037, 9.727], [9.202, 10.358, 10.873], [8.837, 1.728, 7.205], [5.156, 6.067, 5.865], [8.263, 9.516, 8.761], [6.666, 4.734, 7.605], [5.213, 7.354, 9.063], [0.15, 5.718, 11.66], [4.788, 8.552, 5.318], [0.271, 4.106, 11.534], [4.964, 6.092, 10.054], [4.737, 2.256, 7.085], [6.684, 0.406, 10.332], [1.644, 3.34, 8.616], [6.424, 5.077, 6.011], [4.134, 0.707, 13.289], [4.93, 10.272, 14.408], [2.558, 0.578, 13.549], [1.958, 3.748, 13.55], [8.926, 6.031, 7.875], [8.643, 1.626, 8.813], [3.774, 10.405, 6.591], [5.336, 5.075, 13.143], [6.08, 5.339, 10.971], [4.245, 7.67, 7.822], [7.83, 5.786, 5.51], [5.152, 8.726, 9.978], [1.404, 4.589, 6.374], [7.832, 4.426, 14.964], [0.257, 10.02, 10.505], [8.938, 6.659, 6.365], [8.978, 0.225, 6.593], [0.38, 1.758, 12.788], [2.813, 1.052, 8.672], [9.842, 6.357, 10.34], [1.858, 1.999, 9.588], [0.667, 0.904, 9.761], [3.663, 7.196, 14.386], [6.411, 9.005, 12.243], [8.029, 9.513, 7.151], [6.342, 2.552, 16.056], [9.627, 1.458, 22.471], [4.379, 9.291, 21.37], [0.88, 7.852, 22.894], [6.128, 1.456, 22.471], [9.285, 6.176, 14.974], [9.627, 6.707, 22.47], [4.471, 9.507, 19.209], [2.629, 8.174, 21.077], [7.877, 9.294, 21.373], [2.628, 6.704, 22.467], [6.228, 4.877, 16.887], [0.875, 5.411, 22.836], [0.878, 4.04, 21.368], [9.264, 9.437, 15.587], [7.873, 5.414, 22.843], [2.605, 10.354, 18.665], [8.015, 1.38, 18.806], [7.879, 2.606, 22.897], [3.245, 10.243, 16.664], [6.128, 2.926, 21.082], [8.083, 6.804, 19.131], [7.879, 7.855, 22.898], [4.377, 7.852, 22.896], [7.876, 4.044, 21.371], [4.469, 4.188, 19.256], [4.636, 8.451, 17.393], [6.211, 0.62, 18.836], [4.339, 1.527, 18.519], [2.628, 2.924, 21.076], [4.376, 2.603, 22.896], [2.424, 6.307, 18.783], [7.873, 0.164, 22.846], [9.616, 0.204, 20.886], [5.859, 10.241, 17.053], [2.886, 8.444, 13.825], [0.88, 2.602, 22.895], [2.624, 0.2, 20.885], [6.134, 5.475, 18.803], [8.904, 8.382, 17.347], [6.448, 6.071, 12.447], [9.99, 0.796, 18.781], [2.676, 6.529, 15.478], [3.287, 2.653, 16.454], [9.65, 5.332, 16.753], [0.878, 9.29, 21.369], [9.627, 8.178, 21.082], [6.123, 0.203, 20.886], [0.875, 0.161, 22.838], [4.378, 4.041, 21.369], [2.625, 5.45, 20.884], [7.937, 7.63, 14.83], [3.991, 5.942, 13.38], [6.128, 6.704, 22.47], [6.122, 5.453, 20.884], [9.752, 5.316, 18.709], [5.389, 4.43, 14.65], [7.84, 4.342, 19.247], [4.378, 0.161, 22.841], [4.49, 6.793, 18.649], [6.129, 8.177, 21.082], [2.558, 4.879, 17.41], [9.616, 5.454, 20.885], [2.861, 3.127, 18.387], [4.672, 1.218, 15.979], [9.628, 2.928, 21.082], [2.628, 1.454, 22.468], [6.48, 8.881, 14.174], [4.378, 5.41, 22.84], [10.47, 7.738, 15.417], [2.589, 8.199, 17.769], [0.785, 9.716, 19.266], [1.461, 1.581, 18.535], [0.916, 4.122, 19.252], [6.527, 7.616, 17.574], [2.988, 4.366, 15.195], [7.556, 9.298, 19.202], [9.914, 0.226, 16.966], [1.802, 8.707, 15.605], [6.582, 4.007, 15.683], [0.384, 10.133, 14.502], [0.555, 6.787, 18.905], [7.811, 8.06, 18.298], [0.984, 9.812, 11.921]]}, "structure_after_r2SCAN": {"cell_angstrom": [10.5, 10.5, 28.0], "elements": "Si O O O O O O Si O Si O O Si O Si Si O O O O O O O Si O Si Si Si O Si O O Si O Si O O O Si Si O O O O O O Si Si O O O O O O Si Si O O O O O Si Si O O O O Si O Si O Si O Hf Hf O Hf Hf Hf O O Hf Hf O O Hf Hf O Hf O O O O O O O Hf O Hf Hf O O O Hf O O O O O O Hf O O Hf O O O Hf O O O Hf O O O Hf O Hf O O O O O O O Hf Hf O Hf Hf O O O O O O O Yb O O Yb P O O P O", "tags": "000101010101000101100110101010011100000101101001111000110010110010111110122221212221221211212122211112212211221111111222222112211121212112212111111111111111", "positions_angstrom": [[4.192, 7.309, 6.224], [10.113, 2.678, 6.9], [5.676, 0.878, 5.102], [5.214, 7.621, 15.172], [7.445, 2.252, 6.608], [4.61, 0.228, 11.75], [2.158, 2.069, 6.379], [5.745, 9.805, 11.017], [2.629, 6.923, 5.997], [1.326, 3.03, 12.274], [1.363, 6.406, 8.325], [1.597, 6.482, 11.042], [7.486, 5.762, 8.559], [6.693, 7.176, 8.446], [5.198, 10.013, 5.922], [8.207, 0.319, 9.716], [8.448, 8.192, 6.358], [7.433, 5.104, 10.039], [5.44, 4.047, 11.759], [10.499, 6.681, 5.957], [5.989, 3.708, 5.235], [2.321, 2.469, 11.064], [0.579, 8.666, 9.59], [3.377, 1.341, 7.175], [7.94, 10.17, 14.624], [1.363, 6.176, 6.697], [1.163, 0.28, 13.12], [5.959, 2.256, 5.985], [4.59, 2.033, 14.052], [1.162, 3.162, 7.061], [6.44, 9.789, 6.943], [10.183, 5.952, 13.079], [0.763, 7.044, 9.712], [9.247, 10.35, 10.867], [8.837, 1.728, 7.205], [5.156, 6.067, 5.865], [8.263, 9.516, 8.761], [6.666, 4.734, 7.605], [5.213, 7.354, 9.063], [0.229, 5.674, 11.597], [4.788, 8.552, 5.318], [0.347, 4.06, 11.484], [4.998, 6.082, 10.059], [4.737, 2.256, 7.085], [6.714, 0.412, 10.314], [1.644, 3.34, 8.616], [6.424, 5.077, 6.011], [4.261, 0.656, 13.262], [5.131, 10.217, 14.327], [2.69, 0.496, 13.554], [2.028, 3.721, 13.534], [8.926, 6.031, 7.875], [8.643, 1.626, 8.813], [3.774, 10.405, 6.591], [5.495, 4.958, 13.116], [6.132, 5.317, 10.942], [4.245, 7.67, 7.822], [7.83, 5.786, 5.51], [5.148, 8.72, 9.969], [1.404, 4.589, 6.374], [8.1, 4.29, 14.829], [0.295, 10.029, 10.456], [8.938, 6.659, 6.365], [8.978, 0.225, 6.593], [0.489, 1.717, 12.793], [2.813, 1.052, 8.672], [9.88, 6.336, 10.326], [1.866, 2.003, 9.577], [0.653, 0.93, 9.716], [3.856, 7.083, 14.348], [6.536, 8.977, 12.164], [8.029, 9.513, 7.151], [6.615, 2.398, 15.912], [9.967, 1.271, 22.321], [4.719, 9.104, 21.22], [1.22, 7.665, 22.745], [6.468, 1.269, 22.322], [9.472, 6.104, 14.904], [9.967, 6.52, 22.32], [4.818, 9.354, 19.08], [2.969, 7.987, 20.928], [8.217, 9.107, 21.224], [2.968, 6.517, 22.317], [6.577, 4.704, 16.79], [1.215, 5.224, 22.687], [1.218, 3.853, 21.219], [9.465, 9.298, 15.463], [8.213, 5.227, 22.694], [2.935, 10.179, 18.557], [8.358, 1.145, 18.642], [8.219, 2.419, 22.747], [3.543, 10.097, 16.566], [6.468, 2.739, 20.932], [8.39, 6.619, 18.995], [8.219, 7.668, 22.748], [4.717, 7.665, 22.746], [8.216, 3.857, 21.222], [4.808, 4.004, 19.126], [4.944, 8.293, 17.267], [6.544, 0.428, 18.69], [4.69, 1.37, 18.337], [2.968, 2.737, 20.927], [4.716, 2.416, 22.746], [2.755, 6.209, 18.671], [8.213, -0.022, 22.696], [9.956, 0.018, 20.736], [6.159, 10.062, 16.912], [3.101, 8.33, 13.756], [1.22, 2.415, 22.745], [2.963, 0.013, 20.735], [6.448, 5.297, 18.679], [9.175, 8.196, 17.202], [6.52, 6.04, 12.423], [10.342, 0.605, 18.646], [2.896, 6.46, 15.482], [3.523, 2.526, 16.379], [9.906, 5.232, 16.648], [1.218, 9.103, 21.219], [9.967, 7.992, 20.932], [6.463, 0.016, 20.736], [1.215, -0.026, 22.689], [4.718, 3.854, 21.219], [2.964, 5.263, 20.734], [8.123, 7.558, 14.73], [4.116, 5.755, 13.412], [6.468, 6.517, 22.321], [6.462, 5.266, 20.734], [10.072, 5.129, 18.586], [5.652, 4.312, 14.601], [8.168, 4.167, 19.119], [4.718, -0.026, 22.692], [4.814, 6.624, 18.516], [6.469, 7.99, 20.932], [2.862, 4.741, 17.356], [9.956, 5.267, 20.735], [3.151, 2.978, 18.294], [4.914, 1.107, 15.931], [9.968, 2.741, 20.932], [2.968, 1.268, 22.319], [6.673, 8.832, 14.079], [4.718, 5.223, 22.69], [10.697, 7.631, 15.275], [2.909, 8.084, 17.704], [1.125, 9.54, 19.148], [1.8, 1.39, 18.412], [1.192, 3.885, 19.118], [6.817, 7.453, 17.454], [3.167, 4.25, 15.142], [7.859, 9.102, 19.072], [10.303, -0.031, 16.861], [2.003, 8.652, 15.525], [6.872, 3.853, 15.564], [0.53, 10.007, 14.378], [0.877, 6.589, 18.808], [8.107, 7.868, 18.168], [1.125, 9.834, 11.815]]}, "run_times": ["melt and quench of 2 cells with the learned potential PET-MAD, 64 runs (156 atoms): 1,892 to 5,159 s each on 4 vCPUs (AMD EPYC, Intel Xeon).", "r²SCAN relaxation in VASP, 128 runs (156 atoms): 728 to 9,802 s each on 16 vCPUs (AMD EPYC, Intel Xeon).", "HSE06 single point in VASP, 4 runs (156 atoms): 1,035 to 1,265 s each on 16 vCPUs (AMD EPYC, Intel Xeon)."]}